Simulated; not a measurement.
{"formula": "MgRh2Sb", "space_group": "I4/mmm", "property": "relaxed structure and formation energy", "method": {"name": "r²SCAN", "program": "dft", "known_error": "On compounds other than oxides and halides in our tests, it missed measured formation enthalpies by 0.06 eV per atom and volumes by 1.6% on average. Its competing phases and elements may have used any of our builds. Put on one zero, their energies agreed within 0.13 meV per atom in nine of ten, but about one magnetic run in fifty ended in another state."}, "notes": ["A learned potential took the relaxation's first steps, and DFT finished it. No distortion of lower symmetry was looked for, except any that an order of spins or orbitals brings, so the crystal may be unstable against one.", "The values with spin–orbit coupling rest on a further run, with no atom moved. All the others leave it out.", "The hull is built from a list of measured and predicted phases of these elements, in the same method. Most of those were relaxed by a learned potential and then loosely by DFT, which in a few left the potential's cell as it was.", "In our tests the cohesive energies of 22 transition metals missed by 0.4 eV per atom on average, and a compound carries its elements' errors in proportion.", "The states at the Fermi level are averaged over about 0.1 eV.", "The formation energy is relative to hcp Mg, fcc Rh and rhombohedral Sb."], "structure": {"cell": {"a": 4.238, "c": 6.968}, "sites": [["Mg", "2a", 0, 0, 0], ["Rh", "4d", 0, 0.5, 0.25], ["Sb", "2b", 0, 0, 0.5]], "relaxed_in": "r²SCAN", "before_relaxation": {"source": "a calculated one from the Alexandria database", "space_group": "I4/mmm", "cell": {"a": 4.269, "c": 7.058}, "sites": [["Mg", "2a", 0, 0, 0], ["Rh", "4d", 0, 0.5, 0.25], ["Sb", "2b", 0, 0, 0.5]]}}, "values": {"formation_energy_eV_per_atom": -0.564, "energy_above_hull_meV_per_atom": 45, "cohesive_energy_eV_per_atom": 4.35, "band_gap_eV": 0.0, "states_at_fermi_level_per_eV_per_atom": 0.34, "unenhanced_sommerfeld_coefficient_mJ_per_K2_per_mol_of_atoms": 0.79, "density_g_per_cm3": 9.34, "volume_Å3_per_atom": 15.65, "magnetic_order": "none", "formation_energy_with_spin_orbit_eV_per_atom": -0.556, "band_gap_with_spin_orbit_eV": 0.0, "states_at_fermi_level_with_spin_orbit_per_eV_per_atom": 0.34, "dimensions_of_bonding": 3, "is_polar": false, "nearest_neighbours_Å": {"Mg–Rh": 2.74, "Rh–Sb": 2.74}, "neighbours": {"Mg": "8 Rh at 2.74 Å and 4 Sb at 3.00 Å [cuboctahedron; 2 more Sb at 3.48 Å]", "Rh": "4 Mg at 2.74 Å, 4 Sb at 2.74 Å and 4 Rh at 3.00 Å [cuboctahedron]", "Sb": "8 Rh at 2.74 Å and 4 Mg at 3.00 Å [cuboctahedron; 2 more Mg at 3.48 Å]"}, "lowest_mixture_of_other_formulas": [{"formula": "Mg2Rh3Sb", "space_group": "P-3m1", "share_of_atoms": 0.75, "formation_energy_eV_per_atom": -0.637, "structure_is_from": "OQMD"}, {"formula": "RhSb", "space_group": "Pnma", "share_of_atoms": 0.25, "formation_energy_eV_per_atom": -0.524, "structure_is_from": "the Materials Project"}], "energy_above_that_mixture_meV_per_atom": 45}, "notes_on_the_results": {"notes": ["Another structure of this formula, one from the Materials Project in space group Fm-3m, lies 22 meV per atom above the crystal.", "The relaxed crystal is itself among the listed phases, one from Alexandria.", "No lower state came from starting with parallel spins."]}, "run_times": {"relaxation_and_ground_state": ["The learned potential PET-MAD, first guess at the structure, which DFT may not use (4 atoms): 13 s on 4 vCPUs (AMD EPYC).", "r²SCAN single point, 4 runs (4 atoms): from 8 s (144 k-points, spin-polarised) to 12 s (600 k-points, spin-polarised, light settings) on 4 vCPUs (Intel Xeon), summing to 39 s.", "r²SCAN relaxation (4 atoms, 600 k-points, 6 steps): 13 s on 4 vCPUs (Intel Xeon).", "r²SCAN relaxation (4 atoms, 3,456 k-points, 4 steps): 11 s on 16 vCPUs (Intel Xeon).", "r²SCAN single point with band energies (4 atoms, 9×9×9 k-mesh, bands at 301 k-points): 11 s on 4 vCPUs (Intel Xeon).", "r²SCAN single point with density of states (4 atoms, 14×14×14 k-mesh): 20 s on 4 vCPUs (Intel Xeon).", "r²SCAN+SOC single point with density of states (4 atoms, 14×14×14 k-mesh): 24 s on 16 vCPUs (Intel Xeon).", "Together these used 16 vCPU-minutes."]}}